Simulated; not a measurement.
{"formula": "RbYbCoO3", "space_group": "Cmcm", "property": "altermagnetism and spin splitting", "method": {"name": "r²SCAN+U (U = 2.3 eV on Co)", "program": "dft", "known_error": "Its classing of a given order agreed with a second analysis for all 137 antiferromagnets in our tests, so it is as sure as the calculated order and structure."}, "notes": ["These values belong to the calculated collinear order, which may well not be the real one, and another order would have others.", "The values leave out spin–orbit coupling.", "The remaining notes are on the crystal's structure and ground state.", "r²SCAN binds trivalent Yb too weakly, by about 0.6 eV for each Yb atom beyond its usual error, and divalent YbCl₂ by 0.4, in our tests against measurement. It also puts Yb's filled 4f levels too high, which narrows the gap of a compound of divalent Yb or closes it.", "Beside the open 4f shell of trivalent Ce, Eu or Yb, the gap in r²SCAN+U usually opens at the 4f levels, and was 4 to 8 times too narrow in our tests on five oxides.", "r²SCAN+U can choose the wrong magnetic order, or give one to a crystal that really has none."], "values": {"is_altermagnet": false, "largest_spin_moment_within_a_sphere_μB": 2.38, "best_other_order_less_best_altermagnet_meV_per_magnetic_atom": -4.0}, "structure": {"cell": {"a": 3.486, "b": 12.61, "c": 9.074}, "sites": [["Rb", "4c", 0, 0.2761, 0.25], ["Yb", "4a", 0, 0, 0], ["Co", "4c", 0, 0.5483, 0.25], ["O", "4c", 0, 0.9664, 0.25], ["O", "8f", 0, 0.3943, 0.554]], "relaxed_in": "r²SCAN+U (U = 2.3 eV on Co)", "starting_structure": "a guess, made by putting other elements into a known structure and scaling its cell"}, "ground_state": {"method": "r²SCAN+U", "program": "dft", "energy_above_hull_meV_per_atom": 59, "magnetic_order": "antiferromagnetic"}, "notes_on_the_results": {"notes": ["In the calculated order, Co spins are opposed in all of the Co–Co pairs at 3.49 Å and in all at 4.70 Å. In the calculated order, Yb spins are opposed in all of the Yb–Yb pairs at 3.49 Å and in none at 4.54 Å. The real crystal's pattern can be another.", "It isn't an altermagnet, since a translation takes one spin's atoms to the other's, which makes the two spins' bands the same at every k-point. Of the orders that were searched, the best altermagnet lies 4 meV per Yb or Co atom higher. That compares the best order of each sort on the structure and k-points of the search's rougher runs, and so leaves out what each gains by relaxing."]}}